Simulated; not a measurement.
{"fragment": "cyclo[CH(CH3)CH2CH2CH2CH2]", "formula": "C6H12", "face": "ZrSi₂(021)", "about": "Part of a network of reactions for the thermal atomic layer deposition of ZrSi2 on itself. The slab was cut from the crystal at rev-vdW-DF2's lattice (a = 3.698, b = 14.789, c = 3.674 Å), and is 8.9 Å thick, with its lowest 56% of atoms held and Si outermost. In rev-vdW-DF2 it had the lowest surface energy, by only 2.8%, of 36 endings of 9 low-index faces that aren't polar, each in its smallest cell, at chemical potentials midway between those of the film's equilibria with its two neighbouring solids. In rev-vdW-DF2's tests of this slab with Cl, CO and an adatom, a finer k-mesh than the energies' moved an energy of adsorption by up to 0.02 eV (1.3%), a wider cell (where the site was the same) by 0.03 eV (2.3%), and more held layers by 0.10 eV (7.1%), where the percentages are of those energies' mean size. By rev-vdW-DF2's static energies this ending would take up more Si even at the film's Si-poor limit, so a lone fragment here binds to a face that would probably be partly covered.", "method": "Plane-wave PAW DFT. rev-vdW-DF2 made the structures and vibrations, from starts that learned potentials proposed, and r²SCAN+rVV10, optB88-vdW and RPBE are single points on those structures. optB88-vdW is close kin to rev-vdW-DF2, so their agreement shows little, and RPBE has no dispersion, so it binds large fragments too weakly. A star marks what is adsorbed. Each fragment is alone in its cell on a clean face, where a film that grows is crowded and rough. Energies are electronic, with no zero-point energy unless they say so. The slab is Zr18Si36, with its lowest 30 atoms held, in a cell of 0.92 nm² by 27.5 Å, with a dipole correction. Its k-mesh is 2×2 shifted for structures and 3×3 for energies, which are extrapolated from a Gaussian smearing of 0.2 eV. Each energy had a search for lower electronic states. rev-vdW-DF2's also tested for a magnet, and the other methods have spin only where it found one. Free molecules and solids were relaxed in rev-vdW-DF2 too, in cells and meshes of their own, and each method has one cutoff for them and the slab. Atoms count as bonded within 1.22 times the sum of their covalent radii plus 0.1 Å, and hollows of different stacking aren't told apart. Wavenumbers are with the slab held still, so by the reduced mass the stretch of a bond to one of its atoms is too low, by up to about half where that atom is much the lighter.", "search": "The learned potential PET-MAD relaxed 112 starts, which were made by docking it at random sites. It then tried 96 changes to the lowest. Another learned potential relaxed 144 more starts. DFT relaxed 5 of the proposed structures.", "known_errors": ["Against 9 binding energies of H, O and small molecules on Ru, Rh and Ir, derived from measurements, the mean absolute error was 0.33 eV (29% of the mean size) in rev-vdW-DF2, 0.49 (43%) in r²SCAN+rVV10, 0.33 (29%) in optB88-vdW and 0.29 (25%) in RPBE. In rev-vdW-DF2, all of them were too strong. RPBE's error is mostly that of NH₃ and two alkanes, which it binds too weakly or not at all. In rev-vdW-DF2, 7 differences between them of over 0.2 eV (0.61 on average) were 25% off, and 100% had the right sign. So rev-vdW-DF2 missed our pass mark (0.2 eV and 25%, with differences under 50% off and 85% right in sign). Trends between faces are barely tested. No measured case had a halogen, a precursor or a large ligand, or was on Mo or a compound.", "A random 75 early fragments were searched again, about three times as hard and from another seed. In rev-vdW-DF2 that found a state over 0.1 eV lower (3% of a mean formation energy) in 6 of them, by at most 0.8 eV. The larger ones among them had had about 50 to 65 starts on PET-MAD, where later ones have 112."], "adsorption_energy_eV": {"reaction": "cyclo[CH(CH3)CH2CH2CH2CH2](g) → cyclo[CH(CH3)CH2CH2CH2CH2]*", "rev-vdW-DF2": -0.5, "r²SCAN+rVV10": -0.49, "optB88-vdW": -0.61, "RPBE": 0.28, "range": "0.89 eV, 189% of their mean size (0.12 eV without RPBE)", "signs": "differ, but only by RPBE's"}, "formation_energy_eV": {"reaction": "6 CH4(g) → cyclo[CH(CH3)CH2CH2CH2CH2]* + 6 H2(g)", "rev-vdW-DF2": 3.5, "r²SCAN+rVV10": 4.06, "optB88-vdW": 3.42, "RPBE": 5.13, "range": "1.71 eV, 42% of their mean size (0.64 eV without RPBE)", "signs": "agree"}, "desorption": {"about": "Whole, by detailed balance with an ideal gas, assuming that every collision sticks with no barrier, on 15 sites a nm². It may react sooner. The adsorbate's atoms vibrate harmonically on a rigid slab, with imaginary modes and those under 50 cm⁻¹ raised to that, which understates the entropy of what is loosely bound.", "°C": [200, 300, 400], "rev-vdW-DF2_zero_point_change_on_adsorbing_eV": -0.01, "free_energy_of_adsorption_at_10_Pa_eV": {"rev-vdW-DF2": [0.71, 0.96, 1.2], "r²SCAN+rVV10": [0.72, 0.97, 1.21], "optB88-vdW": [0.61, 0.86, 1.1]}, "log10_rate_constant_per_s": {"rev-vdW-DF2": [11.5, 12.3, 12.9], "r²SCAN+rVV10": [11.7, 12.4, 13.0], "optB88-vdW": [10.4, 11.4, 12.1], "range": [1.3, 1.0, 0.9]}, "unbound_at_this_structure_or_too_weakly_bound_for_a_rate_in": ["RPBE"]}, "in_rev-vdW-DF2": {"bonded": "no bond to the slab", "bonds_to_the_slab_Å": "none, and the nearest contact is 2.78 Å", "own_bonds_Å": {"C1–C5": 1.52, "C5–C7": 1.53, "C7–C10": 1.54, "C10–C13": 1.55, "C5–C16": 1.53, "C13–C16": 1.53}, "bader_charge_e": -0.08, "bader_charges_e": {"C1": 0.02, "C5": 0.06, "C7": 0.03, "C10": 0.03, "C13": 0.03, "C16": 0.03}, "work_function_eV": {"clean": 4.95, "with_it": 4.63}, "largest_move_of_a_slab_atom_Å": 0.03, "wavenumbers_cm-1": "34 35 48 60 76 84 107 195 247 300 423 519 611 732 785 830 873 891 896 940 971 989 1022 1078 1122 1154 1166 1193 1219 1244 1257 1261 1268 1285 1321 1358 1419 1425 1428 1439 1440 1449 2709 2867 2908 2917 2921 2925 2944 2957 2976 2982 2991 2992", "poses_and_their_eV_above_it_on_the_structures_mesh": [["no bond to the slab", 0.0], ["no bond to the slab", 0.02]], "structure_Å": "C1 0.00 0.00 3.35; H2 -0.85 0.64 3.05; H3 0.92 0.46 2.96; H4 0.05 0.01 4.45; C5 -0.16 -1.42 2.84; H6 -0.21 -1.40 1.72; C7 0.97 -2.38 3.23; H8 1.88 -2.21 2.64; H9 1.23 -2.20 4.29; C10 0.39 -3.80 3.05; H11 0.76 -4.26 2.12; H12 0.69 -4.47 3.87; C13 -1.16 -3.63 2.99; H14 -1.51 -3.83 1.96; H15 -1.69 -4.32 3.64; C16 -1.42 -2.15 3.33; H17 -1.51 -2.02 4.42; H18 -2.35 -1.76 2.88"}, "run_times": ["a search for a fragment's poses with the learned potential PET-MAD (72 atoms): 458 s on 16 vCPUs (AMD EPYC).", "relaxations with a learned potential, and not DFT (72 atoms): 34 s on one shared H100.", "rev-vdW-DF2 relaxation of a slab, 6 runs (54 to 72 atoms): 18 to 265 s each on 16 vCPUs (AMD EPYC, Intel Xeon).", "rev-vdW-DF2 single point on a slab, with a search for lower electronic states, 3 runs (54 to 72 atoms): 10 to 330 s each on 16 vCPUs (AMD EPYC, Intel Xeon).", "r²SCAN+rVV10 single point on a slab, with a search for lower electronic states, 2 runs (54 to 72 atoms): 163 to 227 s each on 16 vCPUs (AMD EPYC, Intel Xeon).", "optB88-vdW single point on a slab, with a search for lower electronic states, 2 runs (54 to 72 atoms): 33 to 75 s each on 16 vCPUs (AMD EPYC, Intel Xeon).", "RPBE single point on a slab, with a search for lower electronic states, 2 runs (54 to 72 atoms): 30 to 42 s each on 16 vCPUs (AMD EPYC, Intel Xeon).", "rev-vdW-DF2 force constants of an adsorbate by finite differences in the DFT code, 3 runs (72 atoms): 286 to 621 s each on 16 vCPUs (AMD EPYC, Intel Xeon)."]}